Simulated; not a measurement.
{"formula": "Cs2Ce2HfS6", "space_group": "C2/m", "property": "effective masses", "method": {"name": "r²SCAN+rVV10 without spin–orbit coupling or phonons, as the bare bands' conductivity masses, averaged over each edge's carriers at 300 K", "program": "The DFT code and BoltzTraP2 26.3.1", "known_error": "We have no test on magnets or on bands as narrow as its holes', whose masses depend strongly on the functional, and whose real carriers often hop as small polarons."}, "notes": ["A carrier's mass is the harmonic mean over directions.", "The distance to the next band is the least at one k-point, among the states within 0.1 eV of the edge.", "A density-of-states mass is that of one band with both spins which would hold as many carriers.", "The moments are held in their order, which a real crystal may have lost at 300 K. Another order, even of nearly the same energy, can halve or double a heavy mass.", "Values are capped at 50 mₑ. A heavier mass is only rough, and the interpolation's noise can make it far too light.", "Coordinates of k are in the reciprocal axes of the conventional cell.", "The remaining notes are on the crystal's structure and ground state.", "r²SCAN leaves the 4f electron of trivalent Ce at the Fermi level, which can make an insulator a metal. A partly filled 4f shell has several states in r²SCAN, and a calculation can end in one that is up to 0.1 eV per atom above the lowest.", "Beside the open 4f shell of trivalent Ce, Eu or Yb, the gap in r²SCAN+rVV10 usually opens at the 4f levels, and was 4 to 8 times too narrow in our tests on five oxides.", "r²SCAN+rVV10 can choose the wrong magnetic order, or give one to a crystal that really has none."], "caution": "Some of these results are doubtful; see the notes after them.", "structure": {"cell": {"a": 7.063, "b": 12.087, "c": 8.477, "beta": 106.6}, "sites": [["Cs", "4g", 0, 0.1717, 0], ["Ce", "4h", 0, 0.3338, 0.5], ["Hf", "2c", 0, 0, 0.5], ["S", "4i", 0.2396, 0, 0.3214], ["S", "8j", 0.2141, 0.1523, 0.6792]], "relaxed_in": "r²SCAN+rVV10", "starting_structure": "a calculated one from the Alexandria database"}, "values": {"electron_mass_mₑ": 1.1, "electron_masses_by_direction_mₑ": {"along b": 0.76, "at 7° from [101]": 1.0, "at 4° from [10−1]": 2.2}, "electron_density_of_states_mass_mₑ": 0.68, "effective_density_of_conduction_states_at_300_K_per_cm3": 1.4e+19, "conduction_bottom_at": "zone-boundary point k = (0, 1, 0)", "distance_to_the_next_conduction_band_of_its_spin_eV": 0.24, "distance_to_the_conduction_bottom_of_the_other_spin_eV": 0.12, "hole_mass_mₑ": 46, "hole_masses_by_direction_mₑ": {"along b": 28, "along a": 34, "normal to the ab plane": "over 50"}, "hole_density_of_states_mass_mₑ": 12, "effective_density_of_valence_states_at_300_K_per_cm3": 1.1e+21, "valence_top_at": "Γ", "distance_to_the_next_valence_band_of_its_spin_eV": 0.0, "distance_to_the_valence_top_of_the_other_spin_eV": 2.01}, "ground_state": {"method": "r²SCAN+rVV10", "program": "dft", "energy_above_hull_meV_per_atom": 32, "magnetic_order": "ferromagnetic", "kind_of_order_is_decided_in_this_method": false}, "notes_on_the_results": {"notes": ["Holes, whose edge lies at Γ: 28.2 mₑ along b, 34.1 along a and 2600 normal to the ab plane, with a harmonic mean of 46.0. Their density-of-states mass, that of one band with both spins which would hold as many carriers as all their valleys do, is 12.4 mₑ. At the edge's own wavevector, the next band of its spin lies 0.11 eV lower. Among the states within 0.1 eV of the edge, that vertical distance falls to zero. The other spin's edge lies about 2.01 eV lower.", "HSE06 puts the valence top at zone-boundary point k = (0, 1, 0), so the holes' masses may differ from these.", "The gap of these bands, 0.55 eV, is well under HSE06's, 2.35, so their edges may be other states than the real ones, or have other shapes.", "The conduction band may be cerium's 4f, which r²SCAN misplaces.", "The remaining notes are on the crystal's structure and ground state.", "The magnetic order is undecided, since the lowest states are too close to rank with confidence.", "The magnetic order is in doubt, since the runs that ranked the orders may have filled the orbitals differently.", "An earlier run with moments ended about 33 meV per atom below the ground state that is given, in a state of the electrons that the final runs didn't find again. So the crystal's energy is probably too high by about that, and the differences between its magnetic orders are in doubt."]}, "run_times": {"this_property": ["r²SCAN+rVV10 single point with band energies, 5 runs (11 atoms, 135 k-points, spin-polarised): from 3.4 min (bands at 55 k-points) to 8.5 min (bands at 192 k-points) on 16 vCPUs, summing to 32 min.", "BoltzTraP2, band interpolation and Boltzmann transport (11 atoms, 9 bands, 308 irreducible k-points): 5 s on 4 vCPUs (Intel Xeon).", "Together these used 8.6 vCPU-hours."]}}